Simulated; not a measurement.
{"molecule": "ZrMe(OMe)", "what": "How methoxo(methyl)zirconium ionises, takes up an electron and breaks into ions, in the gas", "formula": "C2H6OZr", "ligands": {"Me": "methyl", "OMe": "methoxo"}, "about": "Each species is calculated as one molecule in vacuum, in its lowest form found. Molecules are chosen to fill series, and some have never been made.", "series": ["The ions of MMe(OMe), in the gas", "The ions of Zr(OMe)X, in the gas", "The ions of ZrMeX, in the gas", "The ions of Zr(MeCp)ₙMe(OMe), in the gas", "The ions of ZrMe₂₋ₙ(OMe)ₙ, in the gas", "Ions by the loss of Me from MMe(OMe), in the gas", "Ions by the loss of X from Zr(OMe)X, in the gas", "Ions by the loss of Me from ZrMeX, in the gas", "Ions by the loss of Me from Zr(MeCp)ₙMe(OMe), in the gas", "Ions by the loss of OMe from MMe(OMe), in the gas", "Ions by the loss of OMe from Zr(OMe)X, in the gas", "Ions by the loss of X from ZrMeX, in the gas", "Ions by the loss of OMe from Zr(MeCp)ₙMe(OMe), in the gas"], "method": {"program": "PySCF 2.15.1, with density fitting. Our own code converges most of its orbitals, by direct minimisation, moves the atoms, and does some of its sums in a faster order.", "structures": "Relaxed in ωB97X-D3(BJ) and def2-TZVP (def2-SVP on C and H past 12 atoms), with core potentials beyond Kr, and with diffuse s and p functions for an anion. Differences of its forces gave the harmonic vibrations. Hirshfeld's charges and spins rest on spherical, spin-restricted Hartree–Fock atoms in their ground configurations, with fractional fillings.", "search": "A neutral's shapes, conformers and spins were searched with the learned potential OrbMol-v2, and then with DFT. Each ion was relaxed in its likely spins, first in def2-SVP, from the neutral's structure, from forms that the potential proposed and, with up to 8 atoms, from stretched and bent ones. It's the lowest form that any start reached, even if its bonds changed. Other isomers weren't searched for, and may lie lower.", "energies": "Differences of single points on those structures, with all electrons and scalar relativity (X2C), in x2c-TZVPPall with diffuse s, p and d functions (on H, x2c-TZVPall with a diffuse s). Each electronic state is the lowest found in ωB97X-D3(BJ), and the other methods start from it. Open shells are unrestricted, and so is a singlet where that was found to lower it. The main method is ωB97M-V, whose VV10 term is added after convergence, and B2GP-PLYP is a double hybrid. Each species has the spin that is lowest in ωB97M-V, unless all three other functionals put another lower. PBE0, and r²SCAN more so, tend to spread a hole or an extra electron too widely, which makes such ions too stable. An anion counts only if it holds its electron, in ωB97M-V and at its own structure, since the energy of one that doesn't depends on the basis.", "CCSD(T)": "On BHandHLYP's determinant of the same state, in x2c-QZVPPall with diffuse s to f functions (on H, x2c-TZVPPall with diffuse s and p). The empty orbitals are cut to the natural ones with fillings over about 10⁻⁴, and MP2 adds the rest. The valence is correlated, with the outer core of groups 1 to 12 and the filled d shell of groups 13 and 14. It isn't extrapolated to a complete basis.", "shared_terms": "Every method's value includes the same spin–orbit shift, from two-component X2C with Boettger's screening, in a split-valence basis, with 30% exact and 70% non-collinear Slater exchange, whose spin part is scaled where a transition metal's spin would otherwise change. In tests that scaling itself lowered a state by up to 0.14 eV (2% of an ionisation energy), and which states had it isn't recorded. The shift can also miss much of a degenerate level's lowering, which matters most in small radicals of heavy metals. Adiabatic values and thresholds are for 0 K, with the same unscaled zero-point energies. Vertical ones have none. An affinity is positive where the anion lies below the neutral.", "neutrals_whose_search_was_refined_in_PBE0-D3(BJ)_in_dft": ["CH3", "ZrMe", "OCH3"]}, "checks_against_measurements": ["On 24 measured vertical ionisation energies of transition metals' compounds (d⁰ and d¹⁰ halides and oxides, metallocenes and two carbonyls), ωB97M-V is off by a mean of 0.22 eV (2.3%), which passes the limit of 5% that was set beforehand, as do its trends. It had no case like this one, so this counts as unchecked.", "On 23 measured adiabatic ionisation energies of transition metals' compounds (small oxides, carbonyls, Cp compounds and three monofluorides), ωB97M-V is off by a mean of 0.22 eV (2.9%), which passes the limit of 5% that was set beforehand, as do its trends. It had no case like this one, so this counts as unchecked.", "On 36 measured adiabatic electron affinities of transition metals' compounds (mostly oxides and carbonyls, with only two halides), ωB97M-V is off by a mean of 0.20 eV (9.8%), which passes the limit of 12% that was set beforehand, as do its trends. It had no case like this one, so this counts as unchecked.", "On 14 measured vertical detachment energies (two thirds of them of metal halides' closed-shell anions), ωB97M-V is off by a mean of 0.13 eV (2.7%), but that is too few to judge. It gave no value for 1 more. Its mean signed error is -2.0%, and its largest is 0.22 eV. Its differences between related molecules are 17% off, and 5 of the 5 that are clearly not zero have the right sign. The other methods' mean errors are PBE0-D3(BJ) 11.1% on 14, r²SCAN-D4 15.0% on 14, B2GP-PLYP-D3(BJ) 5.4% on 14, CCSD(T) 1.2% on 14.", "On 16 measured thresholds of dissociative ionisation (of halomethanes, three hydrides and three carbonyls), ωB97M-V is off by a mean of 0.25 eV (2.1%), which passes the limit of 3% that was set beforehand, as do its trends. It had no case like this one, so this counts as unchecked.", "Vertical affinities and the other thresholds have no check of their own."], "check_of_the_search": "120 of these molecules, of up to 25 atoms, were drawn at random and calculated again from other starts, with twice the search. Of 63 main-group ones, 59 kept their ionisation energies and adiabatic affinity within 0.05 eV (about 0.5% of an ionisation energy), and in 1 a value changed by over 0.2 eV or only one search found the ion. Of 57 with a transition metal, 54 kept their ionisation energies and adiabatic affinity within 0.05 eV (about 0.5% of an ionisation energy), and in none a value changed by over 0.2 eV or only one search found the ion.", "check_in_a_second_code": "Psi4 1.11 repeated ωB97M-V's single points for 56 small molecules drawn at random, from its own first guess and with no search for the electronic state. Of 99 adiabatic ionisation energies and affinities, 88 agree within 0.02 eV (about 0.2% of an ionisation energy, or 1% of an affinity), and 9 differ by over 0.1 eV. In 8 of those Psi4's total energies are the higher, as they would be if it stopped in a higher state. The median difference is 0.3 meV. ", "doubts": ["Some of these results are doubtful; see the notes after them."], "ionisation": {"vertical_ionisation_energy": {"eV": {"ωB97M-V": 6.14, "PBE0-D3(BJ)": 6.23, "r²SCAN-D4": 6.22, "B2GP-PLYP-D3(BJ)": 6.16, "CCSD(T)": 6.2}, "agreement": "They agree on its sign, and span 0.09 eV (1% of ωB97M-V's).", "of_which_eV": {"spin–orbit": 0.0}}, "adiabatic_ionisation_energy": {"eV": {"ωB97M-V": 5.83, "PBE0-D3(BJ)": 5.87, "r²SCAN-D4": 5.85, "B2GP-PLYP-D3(BJ)": 5.78, "CCSD(T)": 5.84}, "agreement": "They agree on its sign, and span 0.09 eV (2% of ωB97M-V's).", "of_which_eV": {"zero-point": 0.03, "spin–orbit": 0.01}}, "the_ion's_relaxation_from_the_neutral's_structure_in_ωB97M-V_eV": -0.35, "the_orbital_that_is_emptied_in_ωB97M-V": {"percent_on": {"Zr 4d": 92, "beyond the free atoms' filled and partly filled shells": 7}, "rms_radius_Å": 1.4, "without_that_electron_it_is_a": "doublet"}}, "attachment": {"vertical_electron_affinity": {"eV": {"ωB97M-V": 0.58, "PBE0-D3(BJ)": 0.45, "r²SCAN-D4": 0.44, "B2GP-PLYP-D3(BJ)": 0.48, "CCSD(T)": 0.72}, "agreement": "They agree on its sign, and span 0.28 eV (48% of ωB97M-V's).", "of_which_eV": {"spin–orbit": 0.0}}, "adiabatic_electron_affinity": {"eV": {"ωB97M-V": 0.69, "PBE0-D3(BJ)": 0.53, "r²SCAN-D4": 0.52, "B2GP-PLYP-D3(BJ)": 0.61, "CCSD(T)": 0.82}, "agreement": "They agree on its sign, and span 0.30 eV (43% of ωB97M-V's).", "of_which_eV": {"zero-point": 0.04, "spin–orbit": 0.0}}, "anion's_vertical_detachment_energy": {"eV": {"ωB97M-V": 0.72, "PBE0-D3(BJ)": 0.57, "r²SCAN-D4": 0.55, "B2GP-PLYP-D3(BJ)": 0.63, "CCSD(T)": 0.84}, "agreement": "They agree on its sign, and span 0.29 eV (40% of ωB97M-V's).", "of_which_eV": {"spin–orbit": 0.0}}, "the_ion's_relaxation_from_the_neutral's_structure_in_ωB97M-V_eV": -0.07, "the_extra_electron's_orbital_in_the_relaxed_anion_in_ωB97M-V": {"percent_on": {"Zr 5s": 63, "Zr 4d": 24, "beyond the free atoms' filled and partly filled shells": 11}, "rms_radius_Å": 2.7, "without_that_electron_it_is_a": "triplet"}}, "breaking": {"a_threshold_is": "The least energy that an electron has to bring, for two parts at rest in their lowest forms. An ion can appear later than that, since no barrier or rate of breaking is calculated, and attachment happens only at the molecule's resonances, which aren't calculated either. A negative threshold means that the step gives out energy. To break a bond into neutrals or an ion pair, an electron usually has to excite the molecule first, which can take several eV more than the energy given. Only the breaks that are listed were calculated, and another, such as one within a ligand or the loss of H2 or HX, may need less.", "breaks": [{"parts": [{"species": "Zr(OMe)", "name": "methoxozirconium", "spins": {"Zr(OMe)": "doublet", "Zr(OMe)⁺": "triplet", "Zr(OMe)⁻": "triplet"}, "in_ωB97M-V_eV": {"adiabatic ionisation energy": 6.01, "adiabatic electron affinity": 0.33}}, {"species": "CH3", "name": "methyl radical", "spins": {"CH3": "doublet", "CH3⁺": "singlet", "CH3⁻": "singlet"}, "in_ωB97M-V_eV": {"adiabatic ionisation energy": 9.74, "adiabatic electron affinity": 0.05}}], "thresholds": [{"bond dissociation energy at 0 K": "ZrMe(OMe) → Zr(OMe) + CH3", "eV": {"ωB97M-V": 2.74, "PBE0-D3(BJ)": 2.97, "r²SCAN-D4": 2.86, "B2GP-PLYP-D3(BJ)": 2.76, "CCSD(T)": 2.61}, "agreement": "They agree on its sign, and span 0.36 eV (13% of ωB97M-V's).", "of_which_eV": {"zero-point": -0.09, "spin–orbit": -0.03}}, {"dissociative ionisation": "e⁻ + ZrMe(OMe) → Zr(OMe)⁺ + CH3 + 2 e⁻", "eV": {"ωB97M-V": 8.76, "PBE0-D3(BJ)": 8.75, "r²SCAN-D4": 8.62, "B2GP-PLYP-D3(BJ)": 8.66, "CCSD(T)": 8.74}, "agreement": "They agree on its sign, and span 0.14 eV (2% of ωB97M-V's).", "of_which_eV": {"zero-point": -0.08, "spin–orbit": 0.0}, "dissociation_energy_of_ZrMe(OMe)⁺_into_these_in_ωB97M-V_eV": 2.93}, {"dissociative ionisation": "e⁻ + ZrMe(OMe) → Zr(OMe) + CH3⁺ + 2 e⁻", "eV": {"ωB97M-V": 12.48, "PBE0-D3(BJ)": 12.97, "r²SCAN-D4": 13.01, "B2GP-PLYP-D3(BJ)": 12.54, "CCSD(T)": 12.42}, "agreement": "They agree on its sign, and span 0.59 eV (5% of ωB97M-V's).", "of_which_eV": {"zero-point": -0.05, "spin–orbit": -0.03}, "dissociation_energy_of_ZrMe(OMe)⁺_into_these_in_ωB97M-V_eV": 6.65}, {"dissociative attachment": "e⁻ + ZrMe(OMe) → Zr(OMe)⁻ + CH3", "eV": {"ωB97M-V": 2.41, "PBE0-D3(BJ)": 2.44, "r²SCAN-D4": 2.35, "B2GP-PLYP-D3(BJ)": 2.54, "CCSD(T)": 2.28}, "agreement": "They agree on its sign, and span 0.26 eV (11% of ωB97M-V's).", "of_which_eV": {"zero-point": -0.12, "spin–orbit": 0.0}, "dissociation_energy_of_ZrMe(OMe)⁻_into_these_in_ωB97M-V_eV": 3.11}, {"dissociative attachment": "e⁻ + ZrMe(OMe) → Zr(OMe) + CH3⁻", "eV": {"ωB97M-V": 2.69, "PBE0-D3(BJ)": 3.05, "r²SCAN-D4": 2.99, "B2GP-PLYP-D3(BJ)": 2.81, "CCSD(T)": 2.56}, "agreement": "They agree on its sign, and span 0.49 eV (18% of ωB97M-V's).", "of_which_eV": {"zero-point": -0.12, "spin–orbit": -0.03}, "dissociation_energy_of_ZrMe(OMe)⁻_into_these_in_ωB97M-V_eV": 3.39}, {"ion pair": "e⁻ + ZrMe(OMe) → Zr(OMe)⁺ + CH3⁻ + e⁻", "eV": {"ωB97M-V": 8.71, "PBE0-D3(BJ)": 8.82, "r²SCAN-D4": 8.75, "B2GP-PLYP-D3(BJ)": 8.71, "CCSD(T)": 8.69}, "agreement": "They agree on its sign, and span 0.13 eV (1% of ωB97M-V's).", "of_which_eV": {"zero-point": -0.11, "spin–orbit": 0.0}}]}, {"parts": [{"species": "ZrMe", "name": "methylzirconium", "spins": {"ZrMe": "doublet", "ZrMe⁺": "triplet", "ZrMe⁻": "triplet"}, "in_ωB97M-V_eV": {"adiabatic ionisation energy": 6.2, "adiabatic electron affinity": 0.62}}, {"species": "OCH3", "name": "methoxy radical", "spins": {"OCH3": "doublet", "OCH3⁺": "singlet", "OCH3⁻": "singlet"}, "in_ωB97M-V_eV": {"adiabatic ionisation energy, to OCH3⁺ (rearranged)": 7.17, "adiabatic electron affinity": 1.46}, "notes": ["OCH3⁺ has 1 stretched or broken C–H bond (1.89 Å) and 1 new O–H contact at a bonding distance (0.98 Å).", "In the search's def2-SVP, the lowest form with the neutral's bonds is a triplet 3.5 eV higher, which may not be a minimum."]}], "thresholds": [{"bond dissociation energy at 0 K": "ZrMe(OMe) → ZrMe + OCH3", "eV": {"ωB97M-V": 4.87, "PBE0-D3(BJ)": 4.94, "r²SCAN-D4": 4.91, "B2GP-PLYP-D3(BJ)": 5.09, "CCSD(T)": 4.98}, "agreement": "They agree on its sign, and span 0.22 eV (5% of ωB97M-V's).", "of_which_eV": {"zero-point": -0.14, "spin–orbit": -0.04}}, {"dissociative ionisation": "e⁻ + ZrMe(OMe) → ZrMe⁺ + OCH3 + 2 e⁻", "eV": {"ωB97M-V": 11.08, "PBE0-D3(BJ)": 11.02, "r²SCAN-D4": 11.05, "B2GP-PLYP-D3(BJ)": 11.18, "CCSD(T)": 11.26}, "agreement": "They agree on its sign, and span 0.24 eV (2% of ωB97M-V's).", "of_which_eV": {"zero-point": -0.14, "spin–orbit": 0.0}, "dissociation_energy_of_ZrMe(OMe)⁺_into_these_in_ωB97M-V_eV": 5.25}, {"dissociative ionisation": "e⁻ + ZrMe(OMe) → ZrMe + OCH3⁺ (rearranged) + 2 e⁻", "eV": {"ωB97M-V": 12.05, "PBE0-D3(BJ)": 12.3, "r²SCAN-D4": 12.35, "B2GP-PLYP-D3(BJ)": 12.27, "CCSD(T)": 12.13}, "agreement": "They agree on its sign, and span 0.30 eV (2% of ωB97M-V's).", "of_which_eV": {"zero-point": -0.03, "spin–orbit": -0.04}, "dissociation_energy_of_ZrMe(OMe)⁺_into_these_in_ωB97M-V_eV": 6.22}, {"dissociative attachment": "e⁻ + ZrMe(OMe) → ZrMe⁻ + OCH3", "eV": {"ωB97M-V": 4.25, "PBE0-D3(BJ)": 4.24, "r²SCAN-D4": 4.21, "B2GP-PLYP-D3(BJ)": 4.49, "CCSD(T)": 4.29}, "agreement": "They agree on its sign, and span 0.28 eV (7% of ωB97M-V's).", "of_which_eV": {"zero-point": -0.16, "spin–orbit": 0.0}, "dissociation_energy_of_ZrMe(OMe)⁻_into_these_in_ωB97M-V_eV": 4.95}, {"dissociative attachment": "e⁻ + ZrMe(OMe) → ZrMe + OCH3⁻", "eV": {"ωB97M-V": 3.41, "PBE0-D3(BJ)": 3.56, "r²SCAN-D4": 3.52, "B2GP-PLYP-D3(BJ)": 3.59, "CCSD(T)": 3.44}, "agreement": "They agree on its sign, and span 0.18 eV (5% of ωB97M-V's).", "of_which_eV": {"zero-point": -0.17, "spin–orbit": -0.04}, "dissociation_energy_of_ZrMe(OMe)⁻_into_these_in_ωB97M-V_eV": 4.11}, {"ion pair": "e⁻ + ZrMe(OMe) → ZrMe⁺ + OCH3⁻ + e⁻", "eV": {"ωB97M-V": 9.61, "PBE0-D3(BJ)": 9.65, "r²SCAN-D4": 9.66, "B2GP-PLYP-D3(BJ)": 9.68, "CCSD(T)": 9.72}, "agreement": "They agree on its sign, and span 0.11 eV (1% of ωB97M-V's).", "of_which_eV": {"zero-point": -0.17, "spin–orbit": 0.0}}]}], "notes": ["In ωB97M-V the lowest dissociative ionisation here is e⁻ + ZrMe(OMe) → Zr(OMe)⁺ + CH3 + 2 e⁻, at 8.76 eV. It's the lowest in the other methods too.", "In ωB97M-V the lowest dissociative attachment here is e⁻ + ZrMe(OMe) → Zr(OMe)⁻ + CH3, at 2.41 eV. It's the lowest in the other methods too."]}, "structures": [{"species": "ZrMe(OMe)", "spin": "triplet", "⟨S²⟩_in_ωB97M-V": 2.0, "spins_relaxed": ["singlet", "triplet"], "electronic_energies_of_other_low_spins_over_this_one_eV": {"singlet": {"ωB97M-V": -0.04, "PBE0-D3(BJ)": 0.06, "r²SCAN-D4": 0.05, "B2GP-PLYP-D3(BJ)": 0.01, "note": "This is a mixture of spins (⟨S²⟩ is 0.61 in ωB97M-V), so the pure singlet's gap may differ much."}}, "starts_relaxed": {"by the learned potential": 50, "by DFT": 2}, "in_ωB97X-D3(BJ)": {"parts": [{"part": "Zr", "count": 1, "Hirshfeld_charge_e": 0.47, "Hirshfeld_spin": 1.92}, {"part": "Me", "count": 1, "distances_Å": {"Zr–C": 2.237}, "Hirshfeld_charge_e": -0.26, "Hirshfeld_spin": 0.05}, {"part": "OMe", "count": 1, "distances_Å": {"Zr–O": 1.915}, "Hirshfeld_charge_e": -0.21, "Hirshfeld_spin": 0.03}], "angles_degrees": {"C–Zr–O": [126]}, "zero_point_energy_eV": 2.029, "atoms_Å": "Zr 0.000 0.000 0.000; C 1.519 0.193 -1.631; H 1.704 1.208 -1.996; H 2.485 -0.211 -1.289; H 1.212 -0.414 -2.497; C -1.478 2.716 1.076; O -0.992 1.434 0.793; H -1.926 3.164 0.183; H -2.242 2.661 1.859; H -0.669 3.366 1.424"}}, {"species": "ZrMe(OMe)⁺", "spin": "doublet", "⟨S²⟩_in_ωB97M-V": 0.75, "spins_relaxed": ["doublet", "quartet"], "starts_relaxed": {"by the learned potential": 40, "by DFT": 4}, "in_ωB97X-D3(BJ)": {"parts": [{"part": "Zr", "count": 1, "Hirshfeld_charge_e": 1.08, "Hirshfeld_spin": 0.97}, {"part": "Me", "count": 1, "distances_Å": {"Zr–C": 2.149}, "Hirshfeld_charge_e": -0.07, "Hirshfeld_spin": 0.02}, {"part": "OMe", "count": 1, "distances_Å": {"Zr–O": 1.827}, "Hirshfeld_charge_e": -0.01, "Hirshfeld_spin": 0.01}], "angles_degrees": {"C–Zr–O": [103]}, "zero_point_energy_eV": 2.064, "atoms_Å": "Zr 0.000 0.000 0.000; C 1.232 0.202 -1.749; H 1.967 1.004 -1.619; H 1.772 -0.736 -1.942; H 0.622 0.439 -2.628; C -1.325 2.968 0.122; O -0.787 1.642 0.138; H -1.640 3.201 -0.895; H -2.176 3.006 0.801; H -0.548 3.660 0.447"}}, {"species": "ZrMe(OMe)⁻", "spin": "doublet", "⟨S²⟩_in_ωB97M-V": 0.76, "spins_relaxed": ["doublet", "quartet"], "starts_relaxed": {"by the learned potential": 40, "by DFT": 4}, "in_ωB97X-D3(BJ)": {"parts": [{"part": "Zr", "count": 1, "Hirshfeld_charge_e": -0.2, "Hirshfeld_spin": 0.99}, {"part": "Me", "count": 1, "distances_Å": {"Zr–C": 2.271}, "Hirshfeld_charge_e": -0.43, "Hirshfeld_spin": 0.01}, {"part": "OMe", "count": 1, "distances_Å": {"Zr–O": 1.963}, "Hirshfeld_charge_e": -0.37, "Hirshfeld_spin": 0.0}], "angles_degrees": {"C–Zr–O": [141]}, "zero_point_energy_eV": 1.988, "atoms_Å": "Zr 0.000 0.000 0.000; C 1.512 -0.143 -1.688; H 1.813 0.730 -2.278; H 2.423 -0.580 -1.235; H 1.107 -0.902 -2.383; C -1.680 2.551 1.211; O -1.126 1.316 0.923; H -2.194 2.976 0.336; H -2.418 2.467 2.023; H -0.913 3.272 1.531"}}], "notes_on_the_results": {"doubts": ["The methods disagree on the spin of ZrMe(OMe): the singlet is lower in ωB97M-V, by up to 0.04 eV. The relaxed ZrMe(OMe) is taken as the triplet in every method.", "In the reference determinant of B2GP-PLYP-D3(BJ), ZrMe(OMe)⁻ is a mixture of spins (⟨S²⟩ is 0.96, against 0.75 for a pure doublet), which makes B2GP-PLYP-D3(BJ) less sure.", "In the reference determinant of B2GP-PLYP-D3(BJ), Zr(OMe) is a mixture of spins (⟨S²⟩ is 0.95, against 0.75 for a pure doublet), which makes B2GP-PLYP-D3(BJ) less sure.", "In the reference determinant of B2GP-PLYP-D3(BJ), Zr(OMe)⁻ is a mixture of spins (⟨S²⟩ is 2.29, against 2.00 for a pure triplet), which makes B2GP-PLYP-D3(BJ) less sure.", "The methods disagree on the spin of ZrMe: the quartet is lower in PBE0-D3(BJ) and r²SCAN-D4, by up to 0.15 eV. The relaxed ZrMe is taken as the doublet in every method.", "In the reference determinant of CCSD(T), ZrMe is a mixture of spins (⟨S²⟩ is 1.03, against 0.75 for a pure doublet), which makes CCSD(T) and B2GP-PLYP-D3(BJ) less sure.", "In the reference determinant of B2GP-PLYP-D3(BJ), ZrMe⁻ is a mixture of spins (⟨S²⟩ is 2.21, against 2.00 for a pure triplet), which makes B2GP-PLYP-D3(BJ) less sure.", "In the reference determinant of B2GP-PLYP-D3(BJ), ZrMe(OMe)⁻ at the neutral's structure is a mixture of spins (⟨S²⟩ is 1.05, against 0.75 for a pure doublet), which makes B2GP-PLYP-D3(BJ) less sure."]}, "run_times": ["search over shapes, conformers and spins, with the learned potential OrbMol-v2, 2 runs (6 to 10 atoms): 19 to 43 s each on 4 vCPUs (AMD EPYC).", "ωB97X-D3(BJ) relaxations of a neutral species, with its vibrations, and its single points in four functionals and with spin–orbit coupling, and its ions at that structure, its Hartree–Fock orbitals and its dipole in small fields, in PySCF, 5 runs (4 to 10 atoms): 35 to 1,457 s each on 4 vCPUs (AMD EPYC).", "CCSD(T) in a quadruple-zeta basis, in PySCF, 9 runs (6 to 10 atoms): 226 to 1,430 s each on 8 vCPUs (AMD EPYC, Intel Xeon).", "search over the ions' shapes, conformers and spins, with the learned potential OrbMol-v2, 5 runs (4 to 10 atoms): 21 to 59 s each on 4 vCPUs (AMD EPYC).", "ωB97X-D3(BJ) relaxations of a cation, with its vibrations, and its single points in four functionals and with spin–orbit coupling, in PySCF, 5 runs (4 to 10 atoms): 17 to 652 s each on 4 vCPUs (AMD EPYC, Intel Xeon).", "ωB97X-D3(BJ) relaxations of an anion, with its vibrations, and its single points in four functionals and with spin–orbit coupling, in PySCF, 5 runs (4 to 10 atoms): 29 to 1,214 s each on 4 vCPUs (AMD EPYC, Intel Xeon).", "CCSD(T) in a quadruple-zeta basis, in PySCF, 9 runs (4 to 5 atoms): 9 to 247 s each on 4 vCPUs (AMD EPYC, Intel Xeon)."]}